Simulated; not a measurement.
{"material": "amorphous Si₆₀Ca₂₉Mg₁₁ oxynitride with 53% N", "family": "silicate glasses and oxynitrides", "design": {"base": "Si", "second": "Ca", "second_percent": 29, "third": "Mg", "third_percent": 11, "fourth": null, "fourth_percent": 0, "nitrogen": 53}, "nominal_atomic_percent": {"Ca": 12.8, "Mg": 4.86, "N": 29.6, "O": 26.25, "Si": 26.49}, "method": "One cell of this glass, which learned potentials quenched from the melt and DFT then relaxed. One cell's values scatter about the glass's. Springs kept the hot anions from pairing. So fast a quench leaves more disorder than a real glass has, and the composition may really crystallise or unmix. VASP then calculated the cells in r²SCAN+rVV10 at one k-point, without spin. A cell counts as relaxed if no force is over 0.15 eV/Å. A learned potential proposes how the ions follow a strain or a field, and directions in which it slides are pinned. That can leave one cell's modulus a fifth too high. The moduli are Voigt's averages, an upper bound. Neighbours are counted within 1.32 times the cation's usual distance to its three nearest anions, and their means are over the cations. The mean bond length averages each kind of bond's median. The formation energy is from the elements' crystals and molecules, whose runs had their own cutoff and k-meshes, with no correction. The electrons' responses are plain r²SCAN's. The spectrum is of independent electrons on a finer mesh, with the empty bands raised by HSE06's shift. Tauc's line is fitted where α is 30,000 to 200,000 per cm, and no gap is given where it ends well below the cells' lowest transitions. The index is at 633 nm, from ε∞ in a finite field, with that spectrum's dispersion.", "check_against_measurements": {"summary": "Against measurements on dense films and bulk glasses of oxides and oxynitrides, this method's mean error, and its root-mean-square error in a change, were: density 1% low and 5% (45 cases); Young's modulus 18% low and 21% (29 cases); index 1% high and 3% (34 cases); dielectric constant κ 3% low and 37% (76 cases); Tauc gap 13% low and 23% (31 cases, and 1 with no value). Over amorphous materials of all sorts, they were 1% high and 2% for 50 bond lengths, and 1% high and 13% for 53 coordination numbers. No formation energy or thermal conductivity was compared.", "properties": {"density": {"bar": "met", "least_change_taken_as_resolved": "12%"}, "Young's modulus": {"bar": "missed, with an error in a change of 21% (23% among films), against a bar of 11% and 64% for predicting no change", "least_change_taken_as_resolved": "26%"}, "refractive index": {"bar": "missed, with an error in a change of 4.1% among films, against a bar of 3.5% and 19% for predicting no change", "least_change_taken_as_resolved": "7%"}, "dielectric constant κ": {"bar": "missed, with an error in a change of 37% (45% among films), against a bar of 15% and 90% for predicting no change", "least_change_taken_as_resolved": "45%"}, "Tauc gap": {"bar": "missed, with an error in a change of 23%, against a bar of 9% and 39% for predicting no change", "least_change_taken_as_resolved": "26%"}, "mean bond length": {"bar": "missed, with an error in a change of 2.7% among films, against a bar of 2% and 22% for predicting no change", "least_change_taken_as_resolved": "4%"}, "mean coordination number": {"bar": "missed, with an error in a change of 13% (15% among films), against a bar of 10% and 69% for predicting no change", "least_change_taken_as_resolved": "17%"}}}, "atoms_in_the_cell": {"Ca": 13, "Mg": 5, "N": 30, "O": 27, "Si": 27}, "density_g_per_cm3": 2.933, "youngs_modulus_gpa": 134.649, "mean_coordination": 4.667, "mean_bond_length_angstrom": 2.025, "formation_energy_ev_per_atom": -2.134, "bulk_modulus_gpa": 96.411, "shear_modulus_gpa": 53.127, "failures": [], "structure_from_the_learned_potential": {"cubic_cell_side_angstrom": 10.863, "positions_angstrom": {"Ca": [[6.965, 1.27, 2.187], [0.113, 2.626, 4.77], [0.292, 8.09, 3.211], [10.565, 3.996, 8.398], [9.631, 4.707, 1.945], [4.321, 6.616, 3.918], [1.519, 2.689, 0.949], [0.142, 7.534, 7.96], [4.724, 2.553, 0.929], [7.792, 8.458, 5.785], [3.108, 10.139, 9.471], [6.412, 5.569, 1.355], [5.888, 0.741, 5.924]], "Mg": [[3.587, 6.283, 8.515], [10.687, 10.173, 6.48], [6.964, 6.074, 7.878], [8.732, 2.027, 7.255], [3.958, 8.584, 1.127]], "N": [[3.099, 1.208, 2.253], [5.183, 8.943, 10.283], [6.199, 4.967, 3.78], [6.187, 2.67, 8.807], [5.202, 2.329, 3.697], [0.705, 6.239, 1.603], [8.166, 4.708, 9.177], [3.835, 1.633, 9.854], [1.217, 2.567, 9.281], [3.626, 2.979, 7.419], [10.208, 8.953, 1.204], [2.059, 9.865, 0.666], [6.099, 0.71, 0.065], [5.457, 10.776, 8.18], [8.892, 0.444, 0.969], [7.119, 10.324, 4.017], [9.043, 5.297, 4.001], [2.255, 6.581, 6.933], [3.875, 8.353, 8.033], [2.51, 5.949, 10.288], [8.766, 1.976, 9.321], [1.774, 6.172, 4.144], [10.767, 10.781, 9.792], [7.035, 7.521, 3.759], [8.123, 9.815, 10.021], [4.795, 9.039, 2.963], [2.06, 9.63, 3.418], [7.829, 6.07, 6.076], [7.138, 9.242, 1.474], [6.758, 8.246, 7.969]], "O": [[8.45, 6.157, 0.684], [9.774, 9.915, 4.767], [2.596, 2.211, 4.855], [10.59, 1.154, 7.26], [4.207, 6.699, 1.57], [8.906, 7.288, 9.151], [0.557, 0.726, 2.225], [10.636, 5.985, 6.227], [1.488, 4.125, 6.082], [9.315, 9.134, 7.524], [4.029, 0.134, 4.71], [10.62, 5.677, 9.958], [8.186, 0.941, 5.836], [0.81, 8.02, 10.095], [3.99, 4.392, 5.126], [3.627, 8.447, 5.321], [10.147, 2.695, 1.195], [9.193, 1.356, 3.438], [2.806, 4.564, 1.879], [1.391, 9.074, 6.812], [7.198, 3.304, 0.57], [0.704, 3.871, 3.064], [4.766, 4.619, 0.154], [5.203, 5.178, 7.943], [2.106, 0.66, 8.029], [6.004, 3.245, 6.163], [9.483, 3.682, 6.34]], "Si": [[3.547, 5.502, 0.679], [9.953, 1.31, 1.93], [5.284, 3.588, 7.666], [6.504, 8.984, 3.1], [1.4, 5.8, 5.732], [5.471, 3.728, 4.604], [3.722, 1.494, 3.779], [6.393, 9.922, 0.036], [8.714, 9.562, 0.931], [9.233, 5.185, 5.674], [9.103, 0.533, 10.108], [2.779, 2.113, 8.677], [8.22, 8.712, 8.665], [0.514, 9.449, 0.081], [5.435, 1.146, 9.378], [1.006, 6.479, 10.831], [0.606, 1.071, 8.654], [7.462, 5.984, 4.321], [8.926, 5.919, 10.061], [8.58, 0.124, 4.497], [2.953, 3.412, 5.91], [1.497, 5.252, 2.75], [7.573, 3.189, 9.829], [3.599, 9.526, 4.056], [2.019, 10.739, 2.151], [2.796, 8.211, 6.749], [5.349, 9.061, 8.522]]}}, "structure_relaxed_by_dft": {"cubic_cell_side_angstrom": 10.845, "positions_angstrom": {"Ca": [[6.964, 1.294, 2.171], [0.129, 2.601, 4.767], [0.282, 8.051, 3.213], [10.561, 4.007, 8.355], [9.615, 4.696, 1.928], [4.337, 6.603, 3.908], [1.517, 2.676, 0.944], [0.144, 7.522, 7.952], [4.701, 2.565, 0.966], [7.831, 8.446, 5.741], [3.093, 10.114, 9.44], [6.412, 5.588, 1.361], [5.868, 0.731, 5.923]], "Mg": [[3.588, 6.271, 8.5], [10.681, 10.157, 6.457], [6.957, 6.085, 7.862], [8.723, 2.036, 7.227], [3.942, 8.572, 1.117]], "N": [[3.091, 1.204, 2.267], [5.181, 8.906, 10.261], [6.198, 4.942, 3.766], [6.162, 2.673, 8.82], [5.196, 2.308, 3.72], [0.712, 6.214, 1.594], [8.15, 4.703, 9.16], [3.804, 1.646, 9.879], [1.198, 2.575, 9.263], [3.624, 2.996, 7.427], [10.194, 8.927, 1.201], [2.068, 9.844, 0.675], [6.064, 0.702, 0.086], [5.411, 10.771, 8.191], [8.879, 0.436, 0.963], [7.092, 10.308, 4.002], [9.035, 5.318, 3.975], [2.246, 6.564, 6.93], [3.868, 8.335, 8.021], [2.514, 5.922, 10.258], [8.751, 1.974, 9.298], [1.779, 6.158, 4.134], [10.751, 10.762, 9.769], [6.978, 7.502, 3.749], [8.104, 9.799, 9.998], [4.767, 9.028, 2.95], [2.03, 9.612, 3.432], [7.813, 6.064, 6.06], [7.126, 9.208, 1.47], [6.75, 8.252, 7.924]], "O": [[8.445, 6.166, 0.68], [9.736, 9.877, 4.756], [2.591, 2.198, 4.87], [10.578, 1.158, 7.228], [4.194, 6.689, 1.571], [8.889, 7.282, 9.121], [0.557, 0.73, 2.214], [10.616, 5.986, 6.212], [1.48, 4.117, 6.081], [9.316, 9.135, 7.505], [4.015, 0.117, 4.723], [10.609, 5.676, 9.925], [8.162, 0.932, 5.827], [0.826, 8.008, 10.075], [3.987, 4.385, 5.117], [3.616, 8.409, 5.311], [10.133, 2.693, 1.175], [9.177, 1.353, 3.434], [2.814, 4.54, 1.867], [1.391, 9.062, 6.812], [7.212, 3.293, 0.588], [0.706, 3.848, 3.061], [4.788, 4.616, 0.158], [5.208, 5.193, 7.938], [2.116, 0.675, 8.014], [6.005, 3.249, 6.171], [9.473, 3.674, 6.306]], "Si": [[3.551, 5.49, 0.668], [9.934, 1.31, 1.918], [5.28, 3.595, 7.673], [6.472, 8.969, 3.086], [1.398, 5.789, 5.723], [5.473, 3.717, 4.609], [3.714, 1.48, 3.793], [6.379, 9.897, 0.038], [8.7, 9.532, 0.929], [9.214, 5.182, 5.65], [9.087, 0.53, 10.083], [2.77, 2.129, 8.685], [8.207, 8.708, 8.631], [0.521, 9.434, 0.087], [5.402, 1.156, 9.388], [1.014, 6.464, 10.806], [0.602, 1.076, 8.634], [7.446, 5.977, 4.31], [8.916, 5.917, 10.035], [8.552, 0.124, 4.481], [2.952, 3.409, 5.914], [1.504, 5.229, 2.745], [7.56, 3.187, 9.818], [3.576, 9.499, 4.054], [2.012, 10.718, 2.162], [2.791, 8.188, 6.742], [5.341, 9.047, 8.5]]}}, "run_times": ["melt and quench on the learned potential PET-MAD-S 1.6 (with VASP's single points, to correct its pressure), 6 runs (99 to 102 atoms): 7,557 to 8,608 s each on 4 vCPUs (AMD EPYC).", "r²SCAN+rVV10 relaxation in VASP, 6 runs (99 to 102 atoms): 465 to 1,894 s each on 16 vCPUs (AMD EPYC, Intel Xeon).", "r²SCAN response to a field in VASP, 4 runs (99 to 102 atoms): 676 to 1,509 s each on 16 vCPUs (AMD EPYC, Intel Xeon).", "r²SCAN+rVV10 force constants in VASP, 4 runs (99 to 102 atoms): 393 to 797 s each on 16 vCPUs (AMD EPYC, Intel Xeon).", "r²SCAN+rVV10 elastic constants in VASP, 6 runs (99 to 102 atoms): 664 to 1,036 s each on 16 vCPUs (AMD EPYC, Intel Xeon).", "HSE06 levels in VASP, 4 runs (99 to 102 atoms): 161 to 203 s each on 16 vCPUs (AMD EPYC).", "r²SCAN optical spectrum in VASP, 4 runs (99 to 102 atoms): 392 to 840 s each on 16 vCPUs (AMD EPYC, Intel Xeon)."]}